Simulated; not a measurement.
{"formula": "Ca4YSe5", "space_group": "I4/mmm", "property": "plasma frequency and Fermi velocity", "method": {"name": "r²SCAN+rVV10", "program": "The DFT code and BoltzTraP2 26.3.1", "known_error": "In our tests on 28 metals, its plasma frequencies missed the measured ones by 13% in the median and were mostly too high, most of all in the magnets Fe and FeSn, at 1.7 and 2.6 times the measured."}, "notes": ["BoltzTraP2 interpolated the bands from 218 irreducible k-points. The sums over the Fermi surface are at 300 K, without spin–orbit coupling. The plasma frequency is Drude's, unscreened. All electrons are taken to have one mean free path λ, which isn't calculated. Correlations that make electrons heavier are left out."], "structure": {"cell": {"a": 4.138, "c": 29.374}, "sites": [["Ca", "4e", 0, 0, 0.1998], ["Ca", "4e", 0, 0, 0.4003], ["Y", "2a", 0, 0, 0], ["Se", "2b", 0, 0, 0.5], ["Se", "4e", 0, 0, 0.0984], ["Se", "4e", 0, 0, 0.3004]], "relaxed_in": "r²SCAN+rVV10", "starting_structure": "a calculated one from the Alexandria database"}, "values": {"plasma_frequency_eV": 2.59, "rms_fermi_velocity_1e5_m_per_s": 6.26, "resistivity_times_mean_free_path_1e-16_ohm_m2": 48.7, "lowest_plasma_frequency_eV": 0.87, "highest_plasma_frequency_eV": 3.11, "resistivity_times_mean_free_path_along_best_axis_1e-16_ohm_m2": 34.3, "resistivity_times_mean_free_path_along_worst_axis_1e-16_ohm_m2": 296}, "ground_state": {"method": "r²SCAN+rVV10", "program": "dft", "energy_above_hull_meV_per_atom": 9, "magnetic_order": "none"}, "notes_on_the_results": {"notes": ["The plasma frequency is 3.11 eV in the ab plane and 0.87 along c, with a root mean square of 2.59. On their own k-mesh, these sums have 0.16 states per eV and atom at the Fermi level.", "The resistivity times λ is 34.3 × 10⁻¹⁶ Ω m² in the ab plane and 296 along c, with a harmonic mean of 48.7."]}, "run_times": {"this_property": ["r²SCAN+rVV10 single point with band energies, 5 runs (10 atoms, 200 k-points): from 9 s (bands at 40 k-points) to 23 s (bands at 320 k-points) on 16 vCPUs (AMD EPYC), summing to 91 s.", "BoltzTraP2, band interpolation and Boltzmann transport, 3 runs (10 atoms, 3 bands): from 3 s (40 irreducible k-points) to 4 s (106 irreducible k-points) on 4 vCPUs (AMD EPYC), summing to 10 s.", "Together these used 25 vCPU-minutes."]}}